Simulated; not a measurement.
{"formula": "Y2AgAu", "space_group": "P4/mmm", "property": "Bader charges", "method": {"name": "r²SCAN, with Bader's analysis of the density", "program": "our DFT code", "known_error": "In our tests on over 100 crystals, our DFT code's and VASP's mean charges of an element differed by 0.01 e in the median, and by about 0.3 e at most, in perchlorates, where our DFT code's match a calculation with all the electrons."}, "notes": ["A Bader charge is not an oxidation state: in a salt it's usually smaller, and in an alloy it also counts how the atoms share the space.", "Our own script averages the atoms' charges, and gives any maximum of the density on a bond between two like atoms of a non-metal or metalloid to those atoms.", "Electrons between the atoms, as in an electride, count as an atom's unless the density has a maximum there.", "The values leave out spin–orbit coupling."], "values": {"mean_charges_e": {"Y": 1.67, "Ag": -1.5, "Au": -1.84}, "mean_basin_volumes_Å3": {"Y": 16.4, "Ag": 29.7, "Au": 31.2}}, "structure": {"cell": {"a": 3.604, "c": 7.21}, "sites": [["Y", "2g", 0, 0, 0.2552], ["Ag", "1c", 0.5, 0.5, 0], ["Au", "1d", 0.5, 0.5, 0.5]], "relaxed_in": "r²SCAN", "starting_structure": "a calculated one from the Alexandria database"}, "ground_state": {"method": "r²SCAN", "program": "our DFT code", "energy_above_hull_meV_per_atom": 13, "magnetic_order": "none"}, "run_times": {"this_property": ["Our DFT code, r²SCAN single point with Bader charges (4 atoms, 2,250 k-points): 19 s on 4 vCPUs (AMD EPYC)."]}}